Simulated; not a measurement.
{"material": "amorphous B₅₇C₂₂H₂₁ at 1.436 g/cm³", "family": "covalent amorphous films", "design": {"base": "B", "second": "H", "second_percent": 21, "third": "C", "third_percent": 22, "fourth": null, "fourth_percent": 0, "packing": 60}, "nominal_atomic_percent": {"B": 57.0, "C": 22.0, "H": 21.0}, "method": "One cell of this glass, which learned potentials quenched from the melt and DFT then relaxed. One cell's values scatter about the glass's. Springs hindered gas molecules from forming while it was hot, and where there is Si they also hinder any O from bonding to C or H. The density is an input. So fast a quench leaves far more dangling bonds than a real film has, and the composition may really crystallise or unmix. VASP then calculated the cells in r²SCAN+rVV10 at one k-point, without spin. A cell counts as relaxed if no force is over 0.15 eV/Å. A learned potential proposes how the ions follow a strain or a field, and directions in which it slides are pinned. That can leave one cell's modulus a fifth too high. The moduli are Voigt's averages, an upper bound. Neighbours are counted within 0.4 Å of the sum of their covalent radii but not across four-membered rings, and their means are over the atoms other than hydrogen. The mean bond length averages each kind of bond's median, and leaves out bonds to hydrogen. The formation energy is from the elements' crystals and molecules, whose runs had their own cutoff and k-meshes, with no correction. The electrons' responses are plain r²SCAN's. The spectrum is of independent electrons on a finer mesh, with the empty bands raised by HSE06's shift. The index is at 633 nm, from ε∞ in a finite field, with that spectrum's dispersion. A defect's absorption can pull a cell's index below √ε∞.", "check_against_measurements": {"summary": "Against measurements on deposited films, at their measured densities, this method's mean error, and its root-mean-square error in a change, were: Young's modulus 15% high and 31% (9 cases, and 4 with no value); index 31% high and 76% (10 cases, and 7 with no value); dielectric constant κ 4% low and 23% (13 cases, and 1 with no value). Over amorphous materials of all sorts, they were 1% high and 2% for 50 bond lengths, and 1% high and 13% for 53 coordination numbers. The index did no better than predicting no change. No formation energy or thermal conductivity was compared.", "properties": {"Young's modulus": {"bar": "missed, with an error in a change of 31%, against a bar of 22% and 143% for predicting no change", "least_change_taken_as_resolved": "37%"}, "dielectric constant κ": {"bar": "missed, with an error in a change of 23%, against a bar of 15% and 40% for predicting no change", "least_change_taken_as_resolved": "27%"}, "mean bond length": {"bar": "missed, with an error in a change of 2.7% among films, against a bar of 2% and 22% for predicting no change", "least_change_taken_as_resolved": "4%"}, "mean coordination number": {"bar": "missed, with an error in a change of 13% (15% among films), against a bar of 10% and 69% for predicting no change", "least_change_taken_as_resolved": "17%"}}, "failed": {"refractive index": "an error in a change of 76%, against a bar of 3.5% and 18% for predicting no change"}}, "atoms_in_the_cell": {"B": 66, "C": 25, "H": 24}, "density_g_per_cm3": 1.436, "youngs_modulus_gpa": 83.228, "mean_coordination": 4.626, "mean_bond_length_angstrom": 1.7, "formation_energy_ev_per_atom": 0.205, "pressure_gpa": -0.831, "bulk_modulus_gpa": 54.704, "shear_modulus_gpa": 33.386, "hse06_gap_between_levels_at_gamma_ev": 0.936, "failures": ["It gave no response to a field. Its ε∞ was very uneven or far too large, as a level in the gap can make it, and is left out."], "structure_from_the_learned_potential": {"cubic_cell_side_angstrom": 10.627, "positions_angstrom": {"B": [[5.001, 9.912, 3.318], [2.579, 2.597, 4.853], [2.942, 5.062, 4.136], [1.262, 0.76, 2.922], [1.802, 10.099, 3.876], [10.324, 0.116, 5.989], [2.394, 3.234, 7.544], [6.062, 7.37, 3.897], [3.849, 1.054, 9.703], [4.54, 7.19, 2.938], [6.807, 4.396, 7.274], [1.738, 2.239, 6.359], [7.264, 2.895, 8.241], [9.958, 2.26, 8.06], [0.694, 2.812, 4.956], [5.085, 4.399, 7.61], [3.851, 10.102, 8.914], [7.51, 0.812, 8.892], [3.662, 2.773, 10.183], [7.27, 1.918, 5.925], [0.06, 1.773, 3.624], [1.671, 2.363, 3.415], [2.91, 0.955, 3.987], [10.586, 0.019, 4.096], [3.535, 4.294, 6.49], [6.206, 7.615, 2.195], [9.904, 1.508, 5.109], [5.796, 3.602, 2.896], [4.726, 6.812, 6.573], [0.236, 4.489, 4.782], [3.383, 2.316, 8.693], [4.168, 2.881, 7.343], [4.583, 2.924, 0.885], [1.436, 0.417, 6.577], [6.894, 2.241, 2.573], [8.363, 2.418, 3.429], [8.671, 5.419, 6.119], [8.19, 3.724, 4.671], [3.74, 5.079, 1.636], [7.112, 1.143, 4.044], [6.447, 3.564, 5.759], [4.125, 1.094, 1.862], [6.264, 4.126, 8.904], [6.32, 6.032, 4.736], [6.043, 9.858, 0.173], [6.563, 4.476, 4.281], [6.357, 6.366, 6.37], [2.588, 10.27, 5.413], [5.555, 1.019, 7.52], [2.493, 4.081, 9.941], [6.226, 8.97, 4.687], [4.81, 8.634, 1.86], [6.426, 9.364, 2.185], [0.126, 1.71, 6.609], [5.483, 1.947, 3.623], [1.959, 6.413, 3.156], [4.874, 3.202, 8.931], [7.548, 3.867, 2.94], [3.0, 9.777, 7.535], [6.813, 10.124, 3.637], [0.938, 9.764, 5.36], [4.632, 8.193, 4.423], [5.101, 3.478, 4.519], [7.334, 8.445, 3.367], [5.654, 2.062, 5.334], [3.122, 1.239, 5.832]], "C": [[8.445, 1.905, 8.514], [1.383, 5.479, 4.327], [4.592, 1.568, 6.42], [5.242, 0.158, 8.755], [4.101, 1.516, 0.517], [1.483, 7.856, 2.927], [6.405, 10.627, 9.584], [4.832, 4.013, 1.766], [4.024, 5.603, 7.251], [2.92, 5.291, 0.243], [4.705, 9.181, 0.427], [7.128, 1.475, 7.404], [9.389, 4.707, 5.148], [4.356, 0.795, 3.257], [3.664, 9.244, 10.176], [0.236, 3.004, 9.14], [3.594, 3.884, 4.934], [3.268, 9.088, 6.245], [3.436, 5.984, 2.915], [2.367, 8.854, 3.142], [4.077, 8.054, 5.873], [7.621, 5.842, 7.099], [1.473, 3.91, 8.743], [3.841, 8.682, 3.131], [8.418, 1.985, 4.928]], "H": [[6.917, 1.768, 1.48], [7.93, 6.29, 8.045], [6.67, 6.898, 1.369], [6.975, 9.855, 1.099], [1.683, 10.499, 7.696], [10.284, 3.513, 9.916], [9.656, 2.212, 2.853], [9.463, 10.127, 6.531], [8.084, 4.595, 2.17], [3.678, 5.791, 10.233], [8.476, 8.12, 3.408], [1.253, 6.275, 5.099], [0.43, 8.109, 3.011], [0.756, 8.621, 5.625], [9.764, 9.998, 3.533], [1.272, 0.519, 1.757], [0.637, 2.104, 9.656], [2.718, 8.775, 10.438], [6.423, 9.14, 5.856], [1.065, 4.864, 8.384], [1.902, 3.154, 2.551], [3.367, 5.891, 8.077], [2.106, 6.018, 0.334], [6.621, 4.88, 9.756]]}}, "structure_relaxed_by_dft": {"cubic_cell_side_angstrom": 10.627, "positions_angstrom": {"B": [[4.99, 9.937, 3.352], [2.563, 2.647, 4.862], [2.969, 5.117, 4.207], [1.324, 0.811, 2.89], [1.762, 10.131, 3.877], [10.306, 0.137, 6.054], [2.332, 3.228, 7.58], [6.097, 7.417, 3.954], [3.6, 1.053, 9.688], [4.581, 7.201, 2.998], [6.789, 4.398, 7.189], [1.596, 2.413, 6.309], [7.226, 2.861, 8.125], [9.974, 2.129, 8.202], [0.765, 2.931, 4.769], [5.078, 4.417, 7.618], [3.785, 10.107, 8.961], [7.477, 0.787, 8.849], [3.838, 2.843, 10.197], [7.295, 1.855, 5.894], [0.084, 1.829, 3.634], [1.706, 2.404, 3.335], [2.871, 1.023, 3.912], [10.622, 0.055, 4.09], [3.601, 4.286, 6.451], [6.199, 7.637, 2.214], [9.975, 1.562, 5.14], [5.854, 3.573, 2.838], [4.629, 6.824, 6.589], [0.275, 4.559, 4.718], [3.433, 2.423, 8.722], [4.157, 2.853, 7.309], [4.29, 2.736, 1.119], [1.36, 0.36, 6.613], [6.936, 2.215, 2.546], [8.417, 2.453, 3.438], [8.658, 5.499, 6.027], [8.226, 3.842, 4.595], [3.717, 5.101, 1.708], [7.164, 1.146, 4.021], [6.553, 3.551, 5.696], [4.077, 1.03, 1.842], [6.278, 4.131, 8.837], [6.304, 6.049, 4.744], [5.979, 9.8, 0.131], [6.589, 4.497, 4.233], [6.255, 6.392, 6.397], [2.562, 10.308, 5.492], [5.514, 0.932, 7.448], [2.581, 4.042, 10.034], [6.279, 9.019, 4.704], [4.779, 8.616, 1.884], [6.41, 9.377, 2.169], [0.143, 1.605, 6.784], [5.535, 1.907, 3.621], [1.989, 6.491, 3.133], [4.951, 3.182, 8.841], [7.585, 3.883, 2.874], [2.91, 9.789, 7.589], [6.815, 10.149, 3.602], [0.911, 9.772, 5.33], [4.645, 8.277, 4.476], [5.128, 3.469, 4.458], [7.343, 8.463, 3.346], [5.68, 2.084, 5.325], [3.153, 1.251, 5.759]], "C": [[8.432, 1.898, 8.558], [1.441, 5.583, 4.361], [4.598, 1.563, 6.377], [5.232, 0.035, 8.683], [3.879, 1.385, 0.512], [1.472, 7.885, 2.831], [6.378, 10.546, 9.509], [4.696, 3.906, 1.854], [3.949, 5.587, 7.248], [3.014, 5.314, 0.261], [4.662, 9.115, 0.436], [7.106, 1.416, 7.373], [9.426, 4.802, 5.086], [4.36, 0.807, 3.26], [3.607, 9.199, 10.191], [0.295, 2.799, 9.325], [3.639, 3.896, 4.902], [3.219, 9.102, 6.303], [3.467, 6.006, 2.958], [2.35, 8.872, 3.152], [4.046, 8.089, 5.906], [7.579, 5.886, 7.014], [1.464, 3.8, 8.903], [3.839, 8.706, 3.172], [8.464, 2.011, 4.947]], "H": [[6.976, 1.726, 1.457], [7.893, 6.281, 7.984], [6.65, 6.911, 1.384], [6.919, 9.895, 1.087], [1.644, 10.426, 7.742], [10.353, 3.28, 10.131], [9.66, 2.242, 2.839], [9.398, 10.147, 6.519], [8.099, 4.547, 2.031], [3.871, 5.719, 10.307], [8.494, 8.174, 3.358], [1.261, 6.45, 5.03], [0.415, 8.135, 2.926], [0.72, 8.619, 5.555], [9.774, 10.077, 3.517], [1.299, 0.534, 1.732], [0.752, 1.907, 9.803], [2.654, 8.743, 10.468], [6.516, 9.17, 5.867], [0.972, 4.737, 8.587], [1.936, 3.189, 2.464], [3.389, 5.856, 8.151], [2.258, 6.11, 0.258], [6.677, 4.828, 9.719]]}}, "run_times": ["melt and quenches on learned NEPs in LAMMPS, and an anneal on PET-MAD-S 1.6, 6 runs (115 to 118 atoms): 3,182 to 7,133 s each on 4 vCPUs (AMD EPYC, Intel Xeon).", "r²SCAN+rVV10 relaxation in VASP, 6 runs (115 to 118 atoms): 989 to 2,804 s each on 16 vCPUs (AMD EPYC, Intel Xeon).", "r²SCAN response to a field in VASP, 3 runs (115 to 118 atoms): 1,107 to 1,771 s each on 16 vCPUs (AMD EPYC, Intel Xeon).", "r²SCAN response to a field in VASP (again, by damped steps, as the Born charges had missed their sum rule), with no result: 8,828 s on 16 vCPUs (AMD EPYC).", "r²SCAN+rVV10 force constants in VASP, 3 runs (115 to 118 atoms): 470 to 1,118 s each on 16 vCPUs (AMD EPYC, Intel Xeon).", "r²SCAN+rVV10 elastic constants in VASP, 6 runs (115 to 118 atoms): 1,129 to 2,605 s each on 16 vCPUs (AMD EPYC, Intel Xeon).", "HSE06 levels in VASP, 4 runs (115 to 118 atoms): 66 to 97 s each on 16 vCPUs (AMD EPYC, Intel Xeon).", "r²SCAN optical spectrum in VASP, 4 runs (115 to 118 atoms): 299 to 570 s each on 16 vCPUs (AMD EPYC).", "r²SCAN response to a field in VASP (again, by damped steps, as the Born charges had missed their sum rule), 2 runs (115 to 118 atoms): 3,494 to 8,512 s each on 16 vCPUs (AMD EPYC, Intel Xeon).", "r²SCAN response to a field in VASP, with no result: 55 s on 16 vCPUs (Intel Xeon)."]}